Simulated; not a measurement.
{"series": "Core levels after a step on bare Pt(111): SiH₂Cl₂ loses one Cl after another, the first as it arrives from the gas", "what_changes": "the number of ligands already lost", "about": "These values are gathered from the members' own records, and the series may have further members that aren't given here. A pair of members is compared in the methods that have both. The methods disagree on it if two put it in opposite orders, each by more than any stated margin, and it's otherwise too close to tell if one is within that margin. Signs are counted likewise. A percentage is null where the mean size is within the margin. Agreement between methods doesn't show that they're right.", "quantities": [{"quantity": "Si 2p3/2 binding energy from the Fermi level, in eV", "methods_and_checks": ["Plane-wave PAW DFT in VASP 6.6.1, as the difference of total energies with and without a core hole, corrected on a surface for the hole's periodic images. Each functional takes the same structure, which r²SCAN+rVV10 in our DFT code relaxed, mostly from a learned potential's proposal. Each element's binding energies are tied to one measured line, so the functionals' agreement on their size shows little, and it's their changes between members that test them. The runs have a frozen core, and on our test molecules r²SCAN's 2p shifts of Al, Si, P and S were on average 6 to 7% larger than all-electron PySCF's, by up to 0.6 eV, and some metals' were off by as large a share or more. A small shift whose initial- and final-state parts nearly cancel can be off by a larger one. A member with unlike atoms of an element gives the sort that its note names. Unless the quantity names an element, that atom can be of another element from one member to the next, as the one that binds comes first. Outside metals each face has its own zero, its vacuum level, so a change of binding energy between faces includes that of their potentials, and spectra wouldn't show it as it stands. Members can differ in their site and coverage, and their own records have the known errors."], "members": [{"member": "0", "note": "2p3/2 of Si in ClH2Si, bonded to 2 H and Cl, and to Pt of the surface; its own record has a doubt; its sort is unchecked against measurements", "r²SCAN": 100.15, "RPBE": 100.17, "PBEsol": 100.15}, {"member": "1", "note": "2p3/2 of Si in SiH2, bonded to 2 H, and to 2 Pt of the surface; its own record has a doubt; its sort is unchecked against measurements", "r²SCAN": 99.32, "RPBE": 99.38, "PBEsol": 99.41}], "agreement": {"margin": 0.1, "all methods": {"on_each_member's_sign": {"agree": 2, "disagree": 0}, "on_each_pair's_order": {"agree": 1, "disagree": 0}}, "RPBE against r²SCAN": {"on_each_member's_sign": {"agree": 2, "disagree": 0}, "on_each_pair's_order": {"agree": 1, "disagree": 0}, "mean_difference": 0.04, "mean_absolute_difference_as_percent_of_the_mean_size": 0.0, "mean_absolute_difference_in_changes_between_members_as_percent_of_their_mean_size": 4.8}, "PBEsol against r²SCAN": {"on_each_member's_sign": {"agree": 2, "disagree": 0}, "on_each_pair's_order": {"agree": 1, "disagree": 0}, "mean_difference": 0.045, "mean_absolute_difference_as_percent_of_the_mean_size": 0.0, "mean_absolute_difference_in_changes_between_members_as_percent_of_their_mean_size": 10.8}}}, {"quantity": "Cl 2p3/2 binding energy from the Fermi level, in eV", "methods_and_checks": ["Plane-wave PAW DFT in VASP 6.6.1, as the difference of total energies with and without a core hole, corrected on a surface for the hole's periodic images. Each functional takes the same structure, which r²SCAN+rVV10 in our DFT code relaxed, mostly from a learned potential's proposal. Each element's binding energies are tied to one measured line, so the functionals' agreement on their size shows little, and it's their changes between members that test them. The runs have a frozen core, and on our test molecules r²SCAN's 2p shifts of Al, Si, P and S were on average 6 to 7% larger than all-electron PySCF's, by up to 0.6 eV, and some metals' were off by as large a share or more. A small shift whose initial- and final-state parts nearly cancel can be off by a larger one. A member with unlike atoms of an element gives the sort that its note names. Unless the quantity names an element, that atom can be of another element from one member to the next, as the one that binds comes first. Outside metals each face has its own zero, its vacuum level, so a change of binding energy between faces includes that of their potentials, and spectra wouldn't show it as it stands. Members can differ in their site and coverage, and their own records have the known errors."], "members": [{"member": "0", "note": "2p3/2 of Cl, bonded to 3 Pt of the surface; its own record has a doubt; its sort is unchecked against measurements", "r²SCAN": 198.41, "RPBE": 198.51, "PBEsol": 198.56}, {"member": "1", "note": "2p3/2 of Cl, bonded to 3 Pt of the surface; its own record has a doubt; its sort is unchecked against measurements", "r²SCAN": 198.24, "RPBE": 198.34, "PBEsol": 198.4}], "agreement": {"margin": 0.1, "all methods": {"on_each_member's_sign": {"agree": 2, "disagree": 0}, "on_each_pair's_order": {"agree": 1, "disagree": 0}}, "RPBE against r²SCAN": {"on_each_member's_sign": {"agree": 2, "disagree": 0}, "on_each_pair's_order": {"agree": 1, "disagree": 0}, "mean_difference": 0.1, "mean_absolute_difference_as_percent_of_the_mean_size": 0.1, "mean_absolute_difference_in_changes_between_members_as_percent_of_their_mean_size": 0.0}, "PBEsol against r²SCAN": {"on_each_member's_sign": {"agree": 2, "disagree": 0}, "on_each_pair's_order": {"agree": 1, "disagree": 0}, "mean_difference": 0.155, "mean_absolute_difference_as_percent_of_the_mean_size": 0.1, "mean_absolute_difference_in_changes_between_members_as_percent_of_their_mean_size": 5.9}}}, {"quantity": "shift from the substrate's own line, of a surface atom that the species has changed, in eV", "methods_and_checks": ["Plane-wave PAW DFT in VASP 6.6.1, as the difference of total energies with and without a core hole, corrected on a surface for the hole's periodic images. Each functional takes the same structure, which r²SCAN+rVV10 in our DFT code relaxed, mostly from a learned potential's proposal. Each element's binding energies are tied to one measured line, so the functionals' agreement on their size shows little, and it's their changes between members that test them. The runs have a frozen core, and on our test molecules r²SCAN's 2p shifts of Al, Si, P and S were on average 6 to 7% larger than all-electron PySCF's, by up to 0.6 eV, and some metals' were off by as large a share or more. A small shift whose initial- and final-state parts nearly cancel can be off by a larger one. A member with unlike atoms of an element gives the sort that its note names. Unless the quantity names an element, that atom can be of another element from one member to the next, as the one that binds comes first. Outside metals each face has its own zero, its vacuum level, so a change of binding energy between faces includes that of their potentials, and spectra wouldn't show it as it stands. Members can differ in their site and coverage, and their own records have the known errors."], "members": [{"member": "0", "note": "4f7/2 of surface Pt bonded to 9 Pt, and to Si of the species; its own record has a doubt; its sort is unchecked against measurements", "r²SCAN": 0.66, "RPBE": 0.58, "PBEsol": 0.52}, {"member": "1", "note": "4f7/2 of surface Pt bonded to 9 Pt, and to Si of the species; its own record has a doubt; its sort is unchecked against measurements", "r²SCAN": 0.34, "RPBE": 0.28, "PBEsol": 0.24}], "agreement": {"margin": 0.1, "all methods": {"on_each_member's_sign": {"agree": 2, "disagree": 0}, "on_each_pair's_order": {"agree": 1, "disagree": 0}}, "RPBE against r²SCAN": {"on_each_member's_sign": {"agree": 2, "disagree": 0}, "on_each_pair's_order": {"agree": 1, "disagree": 0}, "mean_difference": -0.07, "mean_absolute_difference_as_percent_of_the_mean_size": 14.0, "mean_absolute_difference_in_changes_between_members_as_percent_of_their_mean_size": 6.3}, "PBEsol against r²SCAN": {"on_each_member's_sign": {"agree": 2, "disagree": 0}, "on_each_pair's_order": {"agree": 1, "disagree": 0}, "mean_difference": -0.12, "mean_absolute_difference_as_percent_of_the_mean_size": 24.0, "mean_absolute_difference_in_changes_between_members_as_percent_of_their_mean_size": 12.5}}}]}